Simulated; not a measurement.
{"fragment": "CH3", "formula": "CH3", "covered_by": "acac*, 5 in the cell, or 3.4 a nm²", "abbreviations": {"acac": "acetylacetonate, C5H7O2"}, "face": "CoSi₂(111)", "about": "Part of a network of reactions for the thermal atomic layer deposition of CoSi2 on itself. The slab was cut from the crystal at rev-vdW-DF2's lattice (a = 5.349 Å), and is 10.7 Å thick, with its lowest 50% of atoms held and Si outermost. In rev-vdW-DF2 it had the lowest surface energy of 18 endings of 9 low-index faces that aren't polar, each in its smallest cell, at chemical potentials midway between those of the film's equilibria with its two neighbouring solids. In rev-vdW-DF2's tests of this slab with Cl, CO and an adatom, a finer k-mesh than the energies' moved an energy of adsorption by up to 0.02 eV (1.6%), a wider cell (where the site was the same) by 0.01 eV (1.2%), and more held layers by 0.09 eV (7.5%), where the percentages are of those energies' mean size.", "method": "Plane-wave PAW DFT in our DFT code. rev-vdW-DF2 made the structures and vibrations, from starts that learned potentials proposed, and r²SCAN+rVV10, optB88-vdW and RPBE are single points on those structures. optB88-vdW is close kin to rev-vdW-DF2, so their agreement shows little. RPBE has no dispersion, so it binds large fragments too weakly, to the slab and to each other. A star marks what is adsorbed. Energies are electronic, with no zero-point energy unless they say so. PET-MAD ran with D3 dispersion. The slab is Co48Si96, with its lowest 72 atoms held, in a cell of 1.49 nm² by 30 Å, with a dipole correction. Its k-mesh is 2×2 shifted for structures and 3×3 shifted for energies, which are extrapolated from a Gaussian smearing of 0.2 eV. Each energy had a search for lower electronic states. rev-vdW-DF2's also tested for a magnet, and the other methods have spin only where it found one. In a bond or a structure the slab's atoms are marked (s) and the layer's (l), and z is from the slab's highest atom under the layer alone. Atoms count as bonded within 1.22 times the sum of their covalent radii plus 0.1 Å, and hollows of different stacking aren't told apart. Wavenumbers are with the slab held still, so by the reduced mass the stretch of a bond to one of its atoms is too low, by up to about half where that atom is much the lighter. The layer is held still too, so the stretch of a heavy atom's bond to one of its light atoms can be several times too low. The layer's copies are spectators, and whatever the equation names is added to them. Every structure has that same count, which stay whole on the slab but are arranged anew, and its energy is taken against the layer alone, as its own search arranged it, which needn't be the lowest way. What is added can squeeze the spectators into the rest of a small cell, which can cost more than on a wide face at this coverage. Only a metal atom that is added, bare or in a complex, may bond to spectators, and not if one of its ligands is their like. Any other bond to one counts as another species, and so as another step. Whether such a layer would form, or last at a process's temperature, isn't tested here.", "the_layer_alone_in_rev-vdW-DF2": {"copies_by_their_bonds": {"O to 1 Si (×2)": 5}}, "known_errors": ["Against 9 binding energies of H, O and small molecules on Ru, Rh and Ir, derived from measurements, the mean absolute error was 0.33 eV (29% of the mean size) in rev-vdW-DF2, 0.49 (43%) in r²SCAN+rVV10, 0.33 (29%) in optB88-vdW and 0.29 (25%) in RPBE. In rev-vdW-DF2, all of them were too strong. RPBE's error is mostly that of NH₃ and two alkanes, which it binds too weakly or not at all. In rev-vdW-DF2, 7 differences between them of over 0.2 eV (0.61 on average) were 25% off, and 100% had the right sign. So rev-vdW-DF2 missed our pass mark (0.2 eV and 25%, with differences under 50% off and 85% right in sign). Trends between faces are barely tested. No measured case had a halogen, a precursor or a large ligand, or was on Mo or a compound.", "That check is of clean faces. Among spectators only two values were checked, water's binding among O on Ru and CO's barrier to burning among O on Rh (with 0.44 of a layer, against the measured 0.5), and the mean absolute error was 0.18 eV (20% of the mean size) in rev-vdW-DF2, 0.33 (37%) in r²SCAN+rVV10, 0.18 (21%) in optB88-vdW and 0.27 (30%) in RPBE. These are too few for a pass.", "A lower arrangement may exist. A fragment that is no step's reactant has seldom had such a start.", "Of 161 random states and tops on covered faces, a search twice as long from another seed found one lower by over 0.1 eV for 29 (18%), by 1.12 eV at most, and only a higher one for 25. It found one for 1 of the 2 that had none.", "In 14 random cases with no spin in the narrower cells, VASP's r²SCAN+rVV10 gave the saddles' heights over their two ends within 0.008 eV of this program's on average (1.0% of their mean size), and 0.04 eV at worst."], "search": "The learned potential PET-MAD relaxed 68 starts, and then 32 changes to the lowest. Some were set aside, as a spectator broke up (10 starts); it bonded to a spectator (2 starts); one of the slab's atoms left its site (1 start). Another learned potential relaxed the lowest again. DFT relaxed 4 of the proposed structures.", "reaction": "CH3(g) → CH3*", "its_energy_eV": {"covered": {"rev-vdW-DF2": -2.47, "r²SCAN+rVV10": -3.35, "optB88-vdW": -1.94, "RPBE": -1.81, "range": "1.54 eV, 64% of their mean size (1.41 eV without RPBE)", "signs": "agree"}, "clean": {"rev-vdW-DF2": -2.35, "r²SCAN+rVV10": -2.34, "optB88-vdW": -2.32, "RPBE": -1.9}}, "rise_from_the_clean_face_eV": {"rev-vdW-DF2": -0.12, "r²SCAN+rVV10": -1.01, "optB88-vdW": 0.38, "RPBE": 0.08, "range": "1.39 eV, 350% of their mean size (1.39 eV without RPBE)", "signs": "differ"}, "in_rev-vdW-DF2": {"bonded": "C to 1 Si", "bonded_on_the_clean_face": "C to 1 Si", "bonds_to_the_slab_Å": {"C1–Si(s)": [1.9]}, "own_bonds_Å": {"C1–H2": 1.1, "C1–H3": 1.1, "C1–H4": 1.1}, "bader_charge_e": -0.66, "bader_charges_e": {"C1": -0.67, "H2": -0.0, "H3": -0.01, "H4": 0.03}, "work_function_eV": {"the_layer_alone": 2.62, "with_it": 2.29}, "to_the_nearest_spectators_Å": ["H2–H(l) 2.13", "H4–O(l) 2.43", "H2–O(l) 2.58"], "structure_Å": "C1 0.00 0.00 1.64; H2 0.56 0.86 2.04; H3 -1.03 0.01 2.02; H4 0.48 -0.93 1.97; Si(s) -0.04 0.09 -0.25; H(l) 0.17 1.95 3.83; O(l) -0.03 -3.26 1.49; O(l) 3.00 1.33 1.33"}, "notes": ["Some of the clean face's values are from a cell of another width."], "notes_on_the_results": {"doubts": ["CH3*, with the layer, moves an atom of the slab by about 0.98 Å, so it doesn't simply lie on the face as that was cut."]}, "run_times": ["a search for a fragment's layers with the learned potential PET-MAD (270 atoms): 12,859 s on 16 vCPUs (AMD EPYC).", "anneals by molecular dynamics, and relaxations with a learned potential, and not DFT (214 atoms): 112 s on one shared H100.", "relaxations with a learned potential, and not DFT, 2 runs (214 to 218 atoms): 3 to 5 s each on one shared H100.", "rev-vdW-DF2 relaxation of a slab in our DFT code, 9 runs (214 to 218 atoms): 252 to 832 s each on 16 vCPUs (AMD EPYC, Intel Xeon).", "rev-vdW-DF2 single point on a slab in our DFT code, with a search for lower electronic states, 3 runs (214 to 218 atoms): 378 to 589 s each on 32 vCPUs (AMD EPYC).", "a search for a fragment's poses with the learned potential PET-MAD (148 atoms): 307 s on 16 vCPUs (Intel Xeon).", "a search for a fragment's poses among spectators with the learned potential PET-MAD (218 atoms): 2,763 s on 16 vCPUs (Intel Xeon).", "r²SCAN+rVV10 single point on a slab in our DFT code, with a search for lower electronic states, 2 runs (214 to 218 atoms): 347 to 353 s each on 32 vCPUs (AMD EPYC, Intel Xeon).", "optB88-vdW single point on a slab in our DFT code, with a search for lower electronic states, 2 runs (214 to 218 atoms): 65 to 66 s each on 32 vCPUs (AMD EPYC).", "RPBE single point on a slab in our DFT code, with a search for lower electronic states, 2 runs (214 to 218 atoms): 51 to 63 s each on 32 vCPUs (AMD EPYC).", "rev-vdW-DF2 single point on a slab in our DFT code, with a search for lower electronic states (214 atoms): 122 s on 16 vCPUs (Intel Xeon).", "rev-vdW-DF2 force constants of an adsorbate by finite differences in our DFT code (218 atoms): 1,264 s on 16 vCPUs (Intel Xeon)."]}